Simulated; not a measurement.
{"formula": "PbS2", "space_group": "I4/mcm", "property": "Seebeck coefficient against doping and temperature", "of": {"carriers": "electrons"}, "method": {"name": "Boltzmann equation at a constant relaxation time, on HSE06's bands with spin–orbit coupling, as our own script fitted them to its levels and r²SCAN's", "program": "The DFT code and BoltzTraP2 26.3.1", "known_error": "In our tests on five undoped semimetals at 300 K, it had the wrong sign in two, and missed the measured coefficients by 8 to 79 μV/K, while it gave another, Fe₂VAl, a false gap of about 1 eV. In later tests with the DFT code on ScAs and WSi₂, whose bands overlap by over 1 eV, it had the right signs, and missed their small coefficients by up to 7 μV/K. In our tests on 16 doped crystals with gaps under 1 eV in r²SCAN, it missed 66 measured coefficients by 20 μV/K in the median, and nine in ten by under 70."}, "notes": ["BoltzTraP2 interpolated the bands from 196 k-points that symmetry leaves distinct, and misses further points near the edges by about 1 meV.", "Each mass is that of one parabolic band with as many electrons and the same conductivity or Seebeck coefficient. Those are of the electrons alone, and count the undoped crystal's own among them.", "The values without an axis are for grains of all orientations side by side.", "While one sign of carrier conducts, the coefficient depends on how the relaxation time changes with energy, and not on its length. The second set of values has scattering in proportion to the density of states, which in doped crystals missed measurements by more, nearly always falling short, and sometimes had the wrong sign.", "The highest power factor is sought among the dopings of 10¹⁷ to 10²¹ per cm³ that give the coefficient the carriers' own sign, and leave the Fermi level within 0.5 eV of the gap.", "Doping only moves the Fermi level in the static crystal's bands, which is crude at 10²¹ per cm³. Phonon drag and polarons are left out, and whether the crystal can be so doped or so heated isn't calculated.", "The remaining notes are on the crystal's structure and ground state.", "Without spin–orbit coupling, the gap in r²SCAN of a compound of Pb, Bi or Po can be far wider than the real one, as it is in PbTe and Bi₂Te₃.", "With spin–orbit coupling a gap in r²SCAN is usually too narrow, so it needn't be nearer the real one than the gap without."], "caution": "Some of these results are doubtful; see the notes after them.", "values": {"net_doping_per_cm3": [1e+18, 1e+19, 1e+20, 1e+21], "seebeck_coefficient_microvolt_per_K": {"300 K": [-396, -208, -68, null], "600 K": [-189, -286, -124, null], "900 K": [-68, -237, -167, -50]}, "seebeck_coefficient_with_scattering_by_density_of_states_microvolt_per_K": {"300 K": [-338, -160, -36, null], "600 K": [103, -201, -75, null], "900 K": [129, -16, -102, 18]}, "seebeck_coefficient_by_axis_microvolt_per_K": {"a": {"300 K": [-396, -208, -67, null], "600 K": [-221, -286, -123, null], "900 K": [-98, -250, -165, -45]}, "c": {"300 K": [-396, -208, -68, null], "600 K": [-132, -284, -126, null], "900 K": [-19, -213, -171, -59]}}, "conductivity_over_relaxation_time_1e18_per_ohm_m_s": {"300 K": [0.14, 1.4, 12, null], "600 K": [0.3, 1.3, 12, null], "900 K": [1.1, 1.6, 11, 63]}, "conductivity_over_relaxation_time_by_axis_1e18_per_ohm_m_s": {"a": {"300 K": [0.14, 1.4, 13, null], "600 K": [0.29, 1.3, 12, null], "900 K": [1.0, 1.6, 11, 60]}, "c": {"300 K": [0.14, 1.4, 12, null], "600 K": [0.33, 1.3, 12, null], "900 K": [1.2, 1.6, 11, 69]}}, "undoped_seebeck_coefficient_microvolt_per_K": {"300 K": -30, "600 K": -36, "900 K": -36}, "undoped_seebeck_coefficient_with_scattering_by_density_of_states_microvolt_per_K": {"300 K": 320, "600 K": 186, "900 K": 139}, "undoped_seebeck_coefficient_by_axis_microvolt_per_K": {"a": {"300 K": -87, "600 K": -76, "900 K": -67}, "c": {"300 K": 63, "600 K": 27, "900 K": 12}}, "undoped_conductivity_over_relaxation_time_1e18_per_ohm_m_s": {"300 K": 0.0093, "600 K": 0.28, "900 K": 1.1}, "undoped_conductivity_over_relaxation_time_by_axis_1e18_per_ohm_m_s": {"a": {"300 K": 0.0086, "600 K": 0.26, "900 K": 0.99}, "c": {"300 K": 0.011, "600 K": 0.33, "900 K": 1.3}}, "undoped_carriers_of_each_sign_per_cm3": {"300 K": 3e+16, "600 K": 9.9e+17, "900 K": 4.2e+18}, "fermi_level_above_the_conduction_band_bottom_eV": {"300 K": [-0.05, 0.01, 0.15, null], "600 K": [-0.14, -0.04, 0.13, null], "900 K": [-0.18, -0.11, 0.1, 0.49]}, "conductivity_mass_in_electron_masses": {"300 K": [0.2, 0.2, 0.23, null], "600 K": [0.22, 0.22, 0.24, null], "900 K": [0.24, 0.24, 0.26, 0.45]}, "seebeck_mass_in_electron_masses": {"300 K": [0.47, 0.48, 0.5, null], "600 K": [0.49, 0.49, 0.51, null], "900 K": [0.51, 0.51, 0.52, 0.56]}, "highest_power_factor_over_relaxation_time_1e10_W_per_m_K2_s": {"300 K": 6.9, "600 K": 18, "900 K": 31}, "doping_at_that_power_factor_per_cm3": {"300 K": 3e+19, "600 K": 8e+19, "900 K": 1e+20}, "seebeck_coefficient_at_that_power_factor_microvolt_per_K": {"300 K": -132, "600 K": -141, "900 K": -144}, "gap_of_these_bands_eV": 0.25}, "structure": {"cell": {"a": 6.153, "c": 7.552}, "sites": [["Pb", "4a", 0, 0, 0.25], ["S", "8h", 0.1194, 0.6194, 0]], "relaxed_in": "r²SCAN", "starting_structure": "a calculated one from the Materials Project"}, "ground_state": {"method": "r²SCAN", "program": "dft", "energy_above_hull_meV_per_atom": 45, "magnetic_order": "none"}, "notes_on_the_results": {"notes": ["The bands are r²SCAN's, corrected by a fit to HSE06's own levels at 46 k-points. Near the edges the fit misses a point that is left out of it by about 2 meV, on average.", "The bands have a gap of 0.25 eV, against a gap of 0.04 eV in r²SCAN with spin–orbit coupling.", "Within 0.3 eV of their bottom, the conduction bands have minima at a point near k = (0.76, 0.24, 0) (4 valleys). Here k is in the reciprocal axes of the conventional cell. Valleys with a barrier of under 15 meV between them count as one.", "The undoped crystal's own electrons and holes change the coefficient by 10 μV/K or more up to 10¹⁸ per cm³ at 600 K and up to 10¹⁹ at 900 K, and the second set's often at heavier doping and lower temperature too. Those values hang on the gap, and on giving electrons and holes the same relaxation time.", "The undoped values hang on the gap, and the coefficient above all on the assumption that electrons and holes have the same relaxation time. At 300, 600 and 900 K the two sets disagree even in its sign, so the bands alone don't settle it. At 300 K they hold only for a perfect crystal, since a real one's defects can outnumber so few carriers.", "A null Seebeck coefficient at one doping is where the Fermi level would lie over 0.5 eV beyond the gap, which wasn't calculated."]}, "run_times": {"this_property": ["r²SCAN+SOC single point with band energies, 3 runs (6 atoms, 5×5×5 k-mesh): from 6 s (bands at 40 k-points) to 14 s (bands at 148 k-points) on 16 vCPUs (AMD EPYC), summing to 30 s.", "r²SCAN+SOC single point with band energies, 2 runs (6 atoms, 5×5×5 k-mesh): 10 s (bands at 12 k-points) and 13 s (bands at 27 k-points) on 4 vCPUs (AMD EPYC).", "Gaussian-process model of a hybrid's correction to the bands, 3 runs: 1 s each on 4 vCPUs (AMD EPYC), summing to 3 s.", "HSE06+SOC single point with band energies, 2 runs (6 atoms, 75 k-points, light settings): 51 s (bands at 19 k-points) and 57 s (bands at 15 k-points) on 16 vCPUs (AMD EPYC).", "BoltzTraP2, band interpolation and Boltzmann transport (6 atoms, 4 bands, 196 irreducible k-points): 11 s on 4 vCPUs (AMD EPYC).", "BoltzTraP2, band interpolation and search for valleys (6 atoms, 4 bands, 196 irreducible k-points): 8 s on 4 vCPUs (AMD EPYC).", "Together these used 40 vCPU-minutes."]}}